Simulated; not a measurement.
{"property": "energy of a planar fault", "host": "Hf", "host_structure": "hcp", "fault": "extrinsic stacking fault on (0 0 0 1)", "series": ["The extrinsic stacking fault on (0 0 0 1) in hcp crystals", "Planar faults in hcp Hf"], "definition": "The energy is the excess over the perfect crystal, for each unit of the fault's area.", "method": "r²SCAN, with plane waves and PAW, in a periodic cell of 11 atoms with no vacuum, and one fault in its 28 Å. The stacking defines the structure, so none was searched for. The atoms and the cell relaxed along the normal, keeping the threefold symmetry. The plane waves faded out smoothly about a cutoff of 330 eV, with Gaussian smearing of 0.2 eV, and energies are taken to zero width. It was relaxed on 19×19×3 k-points, and its energy is on 35×35×4. The DFT code's search for lower electronic states ran on each final structure, and included magnetic ones. PBEsol, RPBE and LDA repeated it as single points on r²SCAN's structures, at 300, 300 and 300 eV. The structures were scaled by 0.989 for PBEsol, 1.012 for RPBE and 0.977 for LDA, which brings the pure host to that functional's own volume. There is no spin–orbit coupling, and no vibration or temperature. Neighbours are listed out to 3.81 Å, or to 1.22 times the nearest one's distance if that is more.", "known_errors": "Against measured intrinsic faults in eight fcc metals, three of them from compilations, the median error was 7% (11 mJ/m²) in r²SCAN, 9% in PBEsol and 21% in RPBE. Other stackings weren't checked, nor any hcp metal but Co. Cells half as long again moved 14 faults' energies by 1.2 mJ/m² (0.5%) on average, and at most by 9 (2.5%). A metal's expansion is an estimate, corrected by the finer mesh's stress and a guessed stiffness, and can differ by 0.05 Å from its relaxed structure's.", "fault_energy_mJ_per_m2": {"r2SCAN": 494, "PBEsol": 452, "RPBE": 417, "LDA": 455}, "agreement": "The methods agree on the sign. They span 77, or 17% of their mean size.", "at_the_fault_r2SCAN": {"energy_for_each_cell_of_the_plane_meV": 273.3, "area_of_that_cell_ang2": 8.86, "on_the_coarser_mesh_mJ_per_m2": 493, "expansion_along_the_normal_ang": 0.15, "before_relaxing_mJ_per_m2": 513, "layers_by_cubic_or_hexagonal_stacking": "hhhhccchhhh", "nearest_inequivalent_atoms": [{"element": "Hf", "height_ang": -5.11, "stacking": "hexagonal", "neighbours_ang": "6 Hf at 3.139, 6 Hf at 3.199"}, {"element": "Hf", "height_ang": -2.57, "stacking": "cubic", "neighbours_ang": "3 Hf at 3.138, 3 Hf at 3.166, 6 Hf at 3.199"}, {"element": "Hf", "height_ang": 0.0, "stacking": "cubic", "neighbours_ang": "6 Hf at 3.166, 6 Hf at 3.199"}]}, "perfect_crystal_r2SCAN": {"space_group": "P6_3/mmc (194)", "unstrained_cell_to_which_the_indices_refer": {"a_ang": 3.198, "b_ang": 3.198, "c_ang": 5.047, "alpha": 90.0, "beta": 90.0, "gamma": 120.0}, "bulk_modulus_at_fixed_shape_and_sites_GPa": 110, "atoms": [{"element": "Hf", "neighbours_ang": "6 Hf at 3.127, 6 Hf at 3.199"}]}, "structure_r2SCAN": {"space_group": "P-3m1 (164)", "cell_ang": [[3.199, 0.0, 0.0], [1.599, 2.77, 0.0], [0.0, 0.0, 27.905]], "atoms_ang": ["Hf 0.000 0.000 -0.075", "Hf 3.199 1.847 2.454", "Hf 0.000 0.000 4.970", "Hf 3.199 1.847 7.509", "Hf 0.000 0.000 10.046", "Hf 1.599 0.923 12.618", "Hf 3.199 1.847 15.189", "Hf 0.000 0.000 17.726", "Hf 3.199 1.847 20.265", "Hf 0.000 0.000 22.781", "Hf 3.199 1.847 25.310"]}, "run_times": ["r²SCAN relaxation of the perfect crystal, in the DFT code (2 atoms): 20 s on 8 vCPUs (AMD EPYC).", "r²SCAN relaxation of a fault, with single points of it and of the perfect crystal, in the DFT code (11 atoms): 180 s on 16 vCPUs (AMD EPYC).", "PBEsol search for the perfect crystal's volume, in the DFT code (2 atoms): 12 s on 8 vCPUs (Intel Xeon).", "PBEsol single points on r²SCAN's structures, in the DFT code (11 atoms): 103 s on 16 vCPUs (Intel Xeon 6975P-C).", "RPBE search for the perfect crystal's volume, in the DFT code (2 atoms): 15 s on 8 vCPUs (Intel Xeon).", "RPBE single points on r²SCAN's structures, in the DFT code (11 atoms): 77 s on 16 vCPUs (AMD EPYC).", "LDA search for the perfect crystal's volume, in the DFT code (2 atoms): 11 s on 8 vCPUs (Intel Xeon).", "LDA single points on r²SCAN's structures, in the DFT code (11 atoms): 98 s on 16 vCPUs (Intel Xeon 6975P-C)."]}